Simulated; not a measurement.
{"conductor": "NiSi2 (fluorite)", "fault": "Ni-rich antiphase boundary on (1 1 1), with the vector 1/2[1 0 0]", "series": ["Planar faults in NiSi2 (fluorite)", "The transition-metal-rich antiphase boundary on (1 1 1), with the vector 1/2[1 0 0], in fluorite conductors"], "method_of_the_energies": "Plane-wave PAW DFT in our DFT code, at 0 K, without vibrations or spin–orbit coupling. The periodic cell has 40 atoms, and two faults about 20 Å apart, which an inversion makes alike. r²SCAN relaxed its atoms (to 0.015 eV/Å, on a coarser mesh, and without the program's test for saddles) and its third vector. The energies are single points on a mesh of 944 k-points in the whole zone, in 2 layers along the normal, with a Gaussian smearing of 0.15 eV extrapolated to none, and with the search for lower electronic states on. Those in PBEsol and RPBE are on r²SCAN's structures, scaled evenly to each method's own bulk volume. The plane waves fade out smoothly around 480 eV in r²SCAN, 450 eV in PBEsol and 450 eV in RPBE. The fault's energy is the excess over the perfect crystal, on the same k-points in the plane, so that much of their error cancels. This fault is off the crystal's composition, so its energy depends on the chemical potential of Si. It's given at that of elemental Si, the highest possible, at which the compound needn't be stable. It falls by 1.28 J/m² for each eV by which that potential is lower.", "method_of_the_resistance": "Landauer transmission at zero bias between two semi-infinite perfect crystals, from plane-wave PAW DFT in our DFT code, in r²SCAN, PBEsol and LAK (the meta-GGA of Lebeda, Aschebrock and Kümmel), all on one structure. The junction's potential comes from a slab of 49 atoms, with about 15 Å or more of each crystal, k-points that span 38 Å or more, a Gaussian smearing of 0.1 eV and no search for lower electronic states. The program then solved that slab again with Fermi–Dirac occupations at 300 K, on k-points that it chose for an error of 2% in the resistance (1764 inequivalent ones in r²SCAN, where the table of runs counts the first run's). Each crystal's potential comes from a bulk run of its own. The plane waves fade out smoothly around 480 eV in r²SCAN, 360 eV in PBEsol and 570 eV in LAK. The conductance per area, G, is averaged over the electrons' energies at 300 K, with the atoms at rest, and is summed over 2,641 inequivalent k-points in r²SCAN, which the program refined. With G₁ and G₂ the perfect crystals' ballistic conductances, the specific resistance is 1/G − (1/G₁ + 1/G₂)/2, a formula that takes the arriving electrons' directions to be randomised. 1 fΩ m² is 10⁻¹⁵ Ω m². The junction is one fault of the periodic cell, cut midway to the next on each side, and not relaxed again.", "structure_found_by": "The crystal above a plane was moved by the vector, which has a part along the normal, so that atomic layers are missing or doubled there. The plane's place was chosen to leave it Ni-rich. r²SCAN relaxed that from a shaken start, in its smallest repeat. So it's the sharp fault, with no search for a wider or rebuilt one.", "tests": "For four faults in Cu, Ru and NiAl, a cell about 1.5 times as long, on finer meshes, changed the energy by under 1% and the resistance by under 3%. On 15 ordered grain boundaries in 11 conductors, 25 Å of each crystal in the slab changed the resistance by at most 0.5%. As a second code, SIESTA with TBtrans repeated 21 of our smaller general boundaries and faults in PBEsol, on the same structures and by the same formula. Of those, 9 had guests, and all were drawn at random. Our DFT code's whole resistance differed from SIESTA's by a median 0.9%, and by at most 19%.", "lab_check": "We found no usable measurement of the resistance of a boundary or fault in such a compound. On elemental metals' clean boundaries this method missed its lab check, as in earlier studies, since real polycrystals resisted up to several times as much. These energies haven't been compared with measurements.", "geometry": {"r²SCAN_lattice_constants_A": [5.386, 5.386, 5.386], "further_slide_as_it_relaxed_A": 0.0, "Si_atoms_beyond_the_formula's_per_nm2": -8.0}, "energy_at_the_chemical_potential_of_elemental_Si_J_m2": {"r²SCAN": 1.52, "PBEsol": 1.456, "RPBE": 1.194}, "resistance": {"r²SCAN": {"specific_resistance_fOhm_m2": 0.494, "conductance_per_fOhm_m2": 0.447, "perfect_crystal's_ballistic_conductance_per_fOhm_m2": 0.574, "percent_of_channels_reflected": 22.1, "program's_estimate_of_the_k_sum's_error_in_the_conductance_percent": 0.6}, "PBEsol": {"specific_resistance_fOhm_m2": 0.453, "conductance_per_fOhm_m2": 0.4806, "perfect_crystal's_ballistic_conductance_per_fOhm_m2": 0.614, "percent_of_channels_reflected": 21.8, "program's_estimate_of_the_k_sum's_error_in_the_conductance_percent": 1.0}, "LAK": {"specific_resistance_fOhm_m2": 0.537, "conductance_per_fOhm_m2": 0.4258, "perfect_crystal's_ballistic_conductance_per_fOhm_m2": 0.552, "percent_of_channels_reflected": 22.9, "program's_estimate_of_the_k_sum's_error_in_the_conductance_percent": 1.1}}, "its_range_across_methods_as_percent_of_their_mean": 17.0, "resistivity_that_one_such_fault_across_a_line_every_10_nm_would_add_uOhm_cm": {"r²SCAN": 4.94, "PBEsol": 4.53, "LAK": 5.37}, "copper_by_the_same_methods": {"of": "the mean of six asymmetric high-angle grain boundaries", "specific_resistance_fOhm_m2": {"r²SCAN": 0.185, "PBEsol": 0.184, "LAK": 0.19}, "this_one's_over_that": {"r²SCAN": 2.7, "PBEsol": 2.5, "LAK": 2.8}}, "the_fault": {"about": "In r²SCAN, against the perfect crystal with as many atoms, so that the excess volume and the changes in pairs include the change of composition. An atom is disturbed if its dozen or so nearest neighbours lie, as a root mean square, over 0.23 Å from their places on either side, where one of the wrong element counts as missing.", "repeat's_area_A2": 12.6, "excess_volume_A3_per_A2": -0.34, "disturbed_atoms_per_nm2": 23.9, "thickness_of_their_layer_A": 1.7, "change_in_pairs_within_2.51_A_per_nm2": {"Si–Si": 0.0, "Si–Ni": 5.3, "Ni–Ni": 0.0}, "shortest_distances_A": {"Si–Si": {"here": 2.66, "in_the_bulk": 2.69}, "Si–Ni": {"here": 2.29, "in_the_bulk": 2.33}, "Ni–Ni": {"here": 2.77, "in_the_bulk": 3.81}}, "roomiest_hole's_distance_to_its_atoms_A": {"here": 2.33, "in_the_bulk": 2.33}}, "structure": {"repeat_in_the_plane_A": [[3.8085, 0.0, 0.0], [1.9043, 3.2983, 0.0]], "lower_crystal": {"fills_the_heights_below_A": -0.389, "vectors_A": [[-1.9042, 3.2983, 0.0], [-1.9043, -3.2983, 0.0], [0.0, -2.1989, 3.1097]], "atoms_A": [["Ni", 0.0, 0.0, 0.0], ["Si", 0.0, 0.0, 2.332], ["Si", 0.0, 0.0, 6.997]]}, "atoms_between_A": [["Ni", 0.0, 0.0, 0.0], ["Si", 1.904, 1.099, 0.779], ["Si", -0.001, -0.001, 2.333], ["Ni", 1.903, 1.098, 3.112], ["Si", 3.807, 2.197, 3.89], ["Si", 1.904, 1.095, 5.441], ["Ni", 3.808, 2.194, 6.231], ["Si", 1.904, 3.294, 7.021], ["Si", 3.809, 2.193, 8.524], ["Ni", 1.904, 3.292, 9.35], ["Si", 1.899, 1.094, 10.198], ["Ni", 3.798, 2.194, 11.046], ["Si", 5.702, 3.293, 11.872], ["Si", 3.8, 2.191, 13.375], ["Ni", 1.896, 3.291, 14.165], ["Si", 1.895, 1.091, 14.955], ["Si", 1.894, 3.287, 16.506], ["Ni", 1.894, 1.088, 17.284], ["Si", 3.798, 2.187, 18.063], ["Si", 1.896, 1.087, 19.617], ["Ni", 3.8, 2.186, 20.396]], "upper_crystal": {"fills_the_heights_above_A": 20.785, "vectors_A": [[-1.9042, 3.2983, 0.0], [-1.9043, -3.2983, 0.0], [0.0, -2.1989, 3.1097]], "atoms_A": [["Ni", 3.8, 2.186, 20.396], ["Si", 3.8, 2.186, 22.728], ["Si", 3.8, 2.186, 27.393]]}}, "run_times": ["r²SCAN relaxation of the bulk, in our DFT code (3 atoms): 10 s on 16 vCPUs (AMD EPYC).", "r²SCAN relaxation of the faulted cell, in our DFT code (40 atoms): 10 s on one H200.", "r²SCAN single points of the grains' perfect crystals, in our DFT code (3 atoms): 7 s on one H100.", "r²SCAN single point of the bicrystal, in our DFT code (40 atoms): 31 s on one H200.", "r²SCAN single points of the grains' perfect crystals, in our DFT code (3 atoms): 19 s on one H200.", "PBEsol relaxation of the bulk, in our DFT code, 2 runs (2 to 3 atoms): 7 to 11 s each on one H200.", "PBEsol single point of the bicrystal, in our DFT code (40 atoms): 22 s on one H200.", "PBEsol single points of the grains' perfect crystals, in our DFT code (3 atoms): 12 s on one H200.", "RPBE relaxation of the bulk, in our DFT code, 2 runs (2 to 3 atoms): 6 to 7 s each on one H200.", "RPBE single point of the bicrystal, in our DFT code (40 atoms): 21 s on one H200.", "RPBE single points of the grains' perfect crystals, in our DFT code (3 atoms): 14 s on one H100.", "r²SCAN relaxation of the bulk, in our DFT code (2 atoms): 7 s on one H200.", "r²SCAN single point of elemental Si, in our DFT code (2 atoms): 8 s on one H200.", "PBEsol single point of elemental Si, in our DFT code (2 atoms): 8 s on one H200.", "RPBE single point of elemental Si, in our DFT code (2 atoms): 7 s on one H200.", "r²SCAN transmission in our DFT code (49 atoms): 519 s on one H200.", "PBEsol transmission in our DFT code (49 atoms): 117 s on one H200.", "LAK transmission in our DFT code (49 atoms): 182 s on one H200."]}